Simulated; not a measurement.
{"formula": "GeSi2O6", "space_group": "C2/c", "property": "point defect", "of": {"defect": "Ge on Si's site"}, "method": {"name": "HSE06 supercell at one k-point, with the atoms held where r²SCAN left them after a search in PBEsol, and corrected for its size", "program": "VASP 6.6.1, with our DFT code for the band gap and the permittivities, and pydefect 0.10.1 for the correction"}, "notes": ["Charges from +2 to −2 were calculated, in a supercell of 72 atoms whose images lie 10.5 Å apart. There, at one mean-value k-point, away from Γ, VASP relaxed 19 defect structures with PBEsol, and then, with r²SCAN, the best at each charge that the defect held. A relaxation stops, often at its first step in the second functional, once it is predicted to gain under 4 meV more in the first or 8 meV in the second, and that gain is counted. One that runs out of steps may have up to 50 meV left. The size correction (after Kumagai and Oba) uses a static permittivity of 3.7 to 5.1 by axis.", "An electron that might trap itself beside it wasn't sought.", "The remaining notes are on the crystal's structure and ground state.", "The gap in r²SCAN is typically 20 to 30% too narrow, by our tests."], "caution": "Some of these results are doubtful; see the notes after them.", "values": {"stable_charges": null, "transition_levels": null}, "structure": {"cell": {"a": 10.458, "b": 10.718, "c": 5.202, "beta": 120.38}, "sites": [["Ge", "4e", 0, 0.2088, 0.25], ["Si", "8f", 0.2117, 0.4201, 0.2928], ["O", "8f", 0.1145, 0.1161, 0.5543], ["O", "8f", 0.1092, 0.297, 0.1539], ["O", "8f", 0.1745, 0.4807, 0.5319]], "relaxed_in": "r²SCAN", "starting_structure": "a calculated one from the Alexandria database"}, "ground_state": {"method": "r²SCAN", "program": "our DFT code", "energy_above_hull_meV_per_atom": 42, "magnetic_order": "none"}, "notes_on_the_results": {"notes": ["VASP then ran HSE06 on four of the defect's structures and on the perfect cell, with the atoms held. Those are the states that were stable in r²SCAN or might become so, and the hybrid hasn't tested any other charge. The valence-band top is the perfect cell's highest level, moved by r²SCAN's step from its k-point to the true top, and the gap of 6.6 eV is HSE06's by our DFT code.", "Its levels in HSE06 aren't settled, since the study in r²SCAN, with self-interaction taken out, traps a hole on it, and the hybrid binds it less than that study does, and by under 0.6 eV if at all, on a structure from that study.", "Counting from the valence-band top, the study from r²SCAN's energies, in the same gap, has (+1/0) at 0.65 eV; (0/−2) at 6.05 eV. That study's energy at a charge of +1 isn't plain r²SCAN's, whose self-interaction tends to spread a carrier. The trapped hole's energy is taken from its orbital, as calculated in the same structure without that carrier. Not all of that study's levels are settled.", "These further numbers aren't settled. By HSE06's own states, at +1, 0, −1 and −2, (+1/0) lies 0.39 eV inside the valence band, and (0/−2) lies 0.49 eV below the conduction-band bottom.", "The remaining notes are on the crystal's structure and ground state.", "The crystal's relaxation moved far from the starting structure."], "on_the_method": {"known_error": "This sort of defect wasn't checked systematically, but donors' levels deeper than 0.1 eV were 0.3 eV from measured ones on average, and anion vacancies' 0.5 eV."}}, "run_times": {"this_property": ["Our DFT code, r²SCAN single point (18 atoms, 45 k-points): 8 s on 4 vCPUs (Intel Xeon 6975P-C).", "Our DFT code, HSE06 single point (18 atoms, 24 k-points): 36 s on 16 vCPUs (AMD EPYC).", "Our DFT code, r²SCAN single point with band energies (18 atoms, 90 k-points, bands at 4 k-points): 16 s on 4 vCPUs (AMD EPYC).", "Our DFT code, r²SCAN DFPT Γ-point phonons, permittivity and Born charges with their ground state (18 atoms, 45 k-points, further k-points of its own for the field's response): 29 s on 16 vCPUs (AMD EPYC).", "pydefect, finite-size charge corrections, 25 runs: 2 to 7 s each on 4 vCPUs (Intel Xeon), summing to 67 s.", "Its runs, timed or not, include those on the perfect crystal, and the semilocal search for the defect's structures."]}}